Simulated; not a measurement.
{"material": "amorphous SiO₂/largely crystalline HfO₂ with an oxide layer of 75% P and 25% Nb", "family": "dipole layers between amorphous silica and largely crystalline hafnia", "design": {"dopant": "Nb", "codopant": "P", "share": 75}, "added_cations_1e14_per_cm2": {"Nb": 1.81, "P": 5.44}, "method": "Learned potentials made this structure. NEP89 quenched the two films, and PET-MAD relaxed them, and then, with every mass set to 25 u, melted the middle of the stack at 5000 K, held it at 3200 K for 4.5 ps, cooled it to 1400 K in 9 ps and then to 100 K, and relaxed it. r²SCAN at 500 eV (PAW, Γ point, dipole correction) then relaxed it for up to 12 steps, towards 0.12 eV/Å. Atoms tagged 0 stayed where the potentials put them, and those tagged 2 moved as one body. The undoped stacks' and crystalline oxides' values were calculated beforehand in the DFT code, with the same PAW files. A threshold shift is the vacuum step of a blank, which is the same stack with a layer of HfO₂, less this stack's. Each film's order is measured by the strongest Bragg peak of its outermost 12 cations, which is 1 in a perfect crystal. With only that many atoms, even a glass has a sizeable peak by chance. They are mostly atoms that are held during the melt, so either film can be less ordered nearer the layer. A cell counts only if a chain of bonds to oxygen joins the silica to the hafnia. By our own rule, a bond is within 1.25 times the sum of two covalent radii, or 3.1 Å for Ag, Cd, Hg, Tl, Pb, Bi and Po. This test wasn't applied to the blank's cells, or to those of the check against measurements. In trials with P alone, no chain of bonds joined the silica to the hafnia in 3 of 16 cells. The shift of such a cell is that of two separate faces with the oxide between them, and not of a bonded gate stack.", "check_against_measurements": "This method missed its check: for six elements, differences between mean shifts were 0.32 V off, where 0.25 was allowed and predicting no change gives 0.44. That supports a large change's direction, and not its size. The other quantities are unchecked. No measured shift was compared for Nb. No measured shift was compared for P.", "limits": "There is no silicon channel, gate metal or fixed charge, and the layer was put at the interface by hand. The potentials have no explicit long-range electrostatics. PET-MAD's energies favour large dipoles more than r²SCAN's do, so it probably exaggerates differences between layers. The slab's free faces can set its gap. The melt's height is fixed by an assumed volume for each oxide, which the added thickness mostly repeats.", "zero_of_the_shifts": "The blank only adds HfO₂ to HfO₂, which should shift nothing, yet its vacuum step lies 0.26 ± 0.05 V from that of the stack with no layer, for an unknown cause. So the zero of these shifts is unsure by about that much, and those from the blank were mostly more negative than the measured ones.", "threshold_shift_of_all_cells_V": {"mean": -0.595, "standard_error": 0.086, "cells": 114, "mean_from_the_stack_with_no_layer": -0.318}, "r2SCAN": {"vacuum_step_hafnia_less_silica_eV": -0.904, "slab_gap_eV": 3.179, "highest_filled_state_shares": {"Si": 0.0, "O": 0.93, "Hf": 0.07, "P": 0.0, "Nb": 0.0}, "lowest_empty_state_shares": {"Si": 0.01, "O": 0.33, "Hf": 0.01, "P": 0.02, "Nb": 0.63}, "threshold_shift_V": -0.514, "largest_force_left_eV_per_angstrom": 0.071, "dopants": {"Nb": {"effective_coordination_number": 4.46, "oxygen_bond_angstrom": 1.905, "share_of_its_oxygens_on_Si": 0.2, "share_of_its_oxygens_on_Hf": 0.2}, "P": {"effective_coordination_number": 3.92, "oxygen_bond_angstrom": 1.536, "share_of_its_oxygens_on_Si": 0.09, "share_of_its_oxygens_on_Hf": 0.55}}, "strongest_Bragg_peak_of_the_outermost": {"Hf": 1.0, "Si": 0.67}, "fewest_bonds_to_cut_to_part_the_films": 4, "Si_O_Si_bridges": 46, "oxygens_on_one_Si": 4, "O_O_bonds": 0}, "structure_from_the_learned_potentials": {"cell_angstrom": [10.5, 10.5, 30.0], "elements": "Si O O Si Si Si Si O O Si Si O Si O O O O O O Si O O Si O O O O Si O Si O Si O O O O O O Si O O O Si O Si O Si Si O Si O Si Si O O Si O O O O O O O Si O Si O O O O O O O O O Hf Hf Hf O O O Hf O Hf O Hf O Hf Hf Hf O O O Hf O O Hf Hf O O Hf Hf O O O Hf O O Hf O O Hf O O O O O Hf Hf O O Hf O O Hf O O Hf Hf O O O O O O O O O O O Hf O O O O O O O O O O O P P Nb P O Nb O O P P O O O O O O O O P O", "tags": "0001100000110101011101100110010111110111010011111000110111100100101010101212122222122221221121121121212111221112112121221122122221112112112111221111111111111111111111111111", "positions_angstrom": [[0.76, 0.581, 5.822], [4.452, 4.374, 7.988], [8.65, 3.185, 6.711], [6.734, 2.99, 13.644], [9.986, 5.049, 10.341], [4.683, 7.5, 6.521], [5.706, 1.906, 5.914], [0.191, 9.733, 6.528], [2.17, 0.05, 5.169], [8.631, 1.666, 6.122], [6.084, 6.99, 10.461], [4.51, 6.976, 10.198], [9.533, 9.768, 7.671], [2.891, 4.452, 12.875], [4.379, 6.017, 5.908], [0.667, 4.492, 11.398], [1.183, 1.844, 6.747], [1.538, 0.444, 10.723], [8.688, 4.952, 11.267], [8.002, 0.474, 12.31], [5.341, 3.475, 5.649], [5.638, 10.048, 9.186], [7.667, 5.521, 12.368], [3.704, 10.429, 7.424], [3.813, 7.754, 7.877], [4.131, 10.06, 11.355], [10.41, 6.595, 10.059], [9.352, 4.511, 7.314], [2.787, 3.875, 6.011], [3.875, 3.391, 12.097], [4.206, 8.718, 5.531], [1.557, 5.292, 12.524], [10.151, 9.993, 9.152], [8.099, 6.843, 13.137], [7.735, 1.831, 13.144], [6.693, 0.448, 11.362], [7.197, 1.58, 5.371], [6.333, 8.434, 11.156], [3.277, 4.27, 9.116], [9.659, 5.909, 18.424], [8.646, 0.603, 7.364], [3.951, 3.93, 10.553], [1.56, 3.396, 6.958], [2.054, 3.38, 8.504], [3.25, 7.175, 9.239], [5.281, 3.147, 12.909], [0.967, 7.583, 10.799], [3.099, 0.78, 10.949], [2.09, 8.159, 9.778], [7.62, 7.162, 7.67], [9.89, 1.242, 5.128], [4.726, 0.668, 8.454], [5.661, 9.852, 10.801], [3.163, 1.953, 12.05], [8.622, 8.436, 7.667], [0.067, 10.266, 10.69], [7.058, 6.822, 9.169], [3.797, 1.369, 9.58], [7.458, 4.402, 13.495], [9.582, 4.357, 8.911], [0.354, 4.46, 6.679], [0.178, 8.825, 11.435], [4.675, 0.869, 5.194], [4.265, 4.461, 6.363], [9.395, 0.58, 11.477], [3.661, 10.243, 5.799], [2.552, 5.725, 9.164], [8.454, 5.859, 7.086], [1.795, 6.776, 11.939], [5.608, 1.663, 7.531], [6.312, 5.81, 11.528], [6.298, 7.531, 6.783], [2.122, 3.632, 20.004], [6.573, 1.519, 24.869], [7.596, 8.519, 20.94], [5.135, 1.518, 23.344], [6.124, 1.305, 19.358], [10.39, 5.013, 23.339], [6.247, 10.266, 23.057], [9.018, 5.012, 24.808], [3.721, 6.773, 22.864], [10.385, 1.517, 23.341], [0.847, 5.692, 14.012], [5.132, 8.519, 23.349], [3.719, 10.271, 22.861], [7.72, 10.266, 24.441], [8.979, 3.257, 22.856], [3.306, 6.976, 20.837], [7.723, 6.765, 24.442], [7.724, 3.262, 24.439], [0.608, 10.172, 16.231], [5.789, 3.361, 19.614], [3.762, 8.523, 24.821], [1.066, 4.875, 18.931], [7.762, 1.61, 20.525], [8.973, 6.767, 22.857], [3.499, 10.25, 20.735], [8.887, 10.177, 20.668], [1.321, 8.518, 24.869], [10.03, 8.447, 21.125], [2.47, 6.767, 24.446], [8.933, 3.301, 20.826], [6.256, 3.266, 23.048], [1.659, 6.314, 19.988], [1.65, 2.33, 17.763], [3.939, 3.194, 20.704], [1.006, 3.265, 23.048], [6.579, 5.014, 24.869], [0.984, 1.706, 19.729], [6.124, 7.75, 14.924], [0.322, 6.422, 16.332], [2.472, 3.265, 24.443], [4.956, 10.163, 19.297], [2.364, 8.707, 20.923], [0.999, 6.767, 23.055], [5.143, 5.146, 17.594], [0.997, 10.268, 23.055], [8.83, 6.802, 20.731], [2.468, 10.268, 24.445], [9.014, 8.517, 24.812], [7.716, 4.852, 20.545], [6.208, 8.531, 19.433], [3.763, 1.518, 24.818], [3.728, 3.264, 22.86], [6.781, 4.837, 18.736], [6.248, 6.768, 23.058], [1.326, 5.015, 24.869], [10.384, 8.518, 23.341], [5.139, 5.015, 23.345], [5.01, 1.448, 21.204], [4.434, 5.1, 21.174], [10.117, 0.24, 19.086], [8.97, 10.268, 22.855], [10.098, 5.104, 21.23], [4.21, 9.215, 15.42], [6.574, 8.516, 24.872], [4.934, 8.394, 21.131], [7.574, 10.084, 18.964], [1.321, 1.521, 24.87], [10.166, 1.501, 21.284], [9.402, 10.284, 17.239], [10.163, 3.275, 19.255], [3.767, 5.016, 24.814], [9.013, 1.512, 24.814], [10.026, 7.869, 14.456], [2.055, 0.023, 13.807], [2.37, 0.258, 18.79], [8.339, 6.697, 16.283], [4.183, 7.046, 18.879], [7.726, 3.736, 17.326], [8.171, 9.409, 15.9], [5.838, 8.519, 17.299], [3.984, 6.115, 17.659], [7.424, 2.408, 16.59], [2.266, 9.883, 15.358], [5.136, 8.19, 16.027], [9.725, 8.266, 17.759], [8.018, 8.224, 14.511], [8.719, 1.615, 16.433], [2.456, 1.443, 21.064], [0.673, 6.987, 14.879], [9.505, 6.87, 17.214], [6.43, 1.589, 17.38], [2.647, 5.408, 17.618], [3.21, 0.852, 16.439], [7.999, 9.642, 13.255], [7.229, 6.789, 19.121], [1.922, 7.823, 14.988], [6.666, 2.737, 15.264], [4.027, 2.092, 18.565], [2.878, 1.397, 17.818], [4.12, 6.968, 16.335]]}, "structure_after_r2SCAN": {"cell_angstrom": [10.5, 10.5, 30.0], "elements": "Si O O Si Si Si Si O O Si Si O Si O O O O O O Si O O Si O O O O Si O Si O Si O O O O O O Si O O O Si O Si O Si Si O Si O Si Si O O Si O O O O O O O Si O Si O O O O O O O O O Hf Hf Hf O O O Hf O Hf O Hf O Hf Hf Hf O O O Hf O O Hf Hf O O Hf Hf O O O Hf O O Hf O O Hf O O O O O Hf Hf O O Hf O O Hf O O Hf Hf O O O O O O O O O O O Hf O O O O O O O O O O O P P Nb P O Nb O O P P O O O O O O O O P O", "tags": "0001100000110101011101100110010111110111010011111000110111100100101010101212122222122221221121121121212111221112112121221122122221112112112111221111111111111111111111111111", "positions_angstrom": [[0.76, 0.581, 5.822], [4.452, 4.374, 7.988], [8.65, 3.185, 6.711], [6.748, 3.067, 13.539], [9.964, 5.049, 10.338], [4.683, 7.5, 6.521], [5.706, 1.906, 5.914], [0.191, 9.733, 6.528], [2.17, 0.05, 5.169], [8.631, 1.666, 6.122], [6.061, 7.026, 10.452], [4.479, 7.025, 10.211], [9.533, 9.768, 7.671], [2.893, 4.494, 12.842], [4.379, 6.017, 5.908], [0.674, 4.5, 11.349], [1.183, 1.844, 6.747], [1.567, 0.463, 10.68], [8.663, 4.876, 11.246], [8.032, 0.578, 12.207], [5.341, 3.475, 5.649], [5.624, 10.03, 9.164], [7.67, 5.552, 12.312], [3.704, 10.429, 7.424], [3.813, 7.754, 7.877], [4.158, 10.101, 11.363], [10.346, 6.613, 10.079], [9.352, 4.511, 7.314], [2.787, 3.875, 6.011], [3.87, 3.433, 12.063], [4.206, 8.718, 5.531], [1.553, 5.309, 12.469], [10.177, 9.995, 9.127], [8.194, 6.914, 12.938], [7.79, 1.982, 12.966], [6.712, 0.506, 11.276], [7.197, 1.58, 5.371], [6.335, 8.463, 11.147], [3.267, 4.287, 9.1], [9.577, 5.915, 18.256], [8.646, 0.603, 7.364], [3.944, 3.964, 10.525], [1.56, 3.396, 6.958], [2.054, 3.38, 8.504], [3.228, 7.192, 9.234], [5.298, 3.201, 12.812], [0.932, 7.607, 10.773], [3.116, 0.806, 10.952], [2.043, 8.168, 9.729], [7.62, 7.162, 7.67], [9.89, 1.242, 5.128], [4.726, 0.668, 8.454], [5.676, 9.882, 10.784], [3.153, 1.998, 12.031], [8.622, 8.436, 7.667], [0.094, 10.3, 10.657], [7.037, 6.842, 9.161], [3.82, 1.389, 9.578], [7.419, 4.516, 13.51], [9.582, 4.357, 8.911], [0.354, 4.46, 6.679], [0.173, 8.865, 11.414], [4.675, 0.869, 5.194], [4.265, 4.461, 6.363], [9.434, 0.665, 11.393], [3.661, 10.243, 5.799], [2.54, 5.739, 9.136], [8.454, 5.859, 7.086], [1.792, 6.793, 11.886], [5.608, 1.663, 7.531], [6.301, 5.833, 11.497], [6.298, 7.531, 6.783], [2.079, 3.554, 19.732], [6.526, 1.417, 24.621], [7.55, 8.413, 20.711], [5.088, 1.416, 23.095], [6.082, 1.183, 19.156], [10.344, 4.911, 23.091], [6.2, 10.165, 22.808], [8.971, 4.91, 24.559], [3.674, 6.671, 22.616], [10.338, 1.416, 23.092], [0.782, 5.691, 13.916], [5.086, 8.417, 23.101], [3.672, 10.169, 22.613], [7.673, 10.164, 24.193], [8.932, 3.156, 22.608], [3.27, 6.889, 20.594], [7.676, 6.664, 24.193], [7.677, 3.161, 24.191], [0.615, 10.131, 15.989], [5.759, 3.23, 19.429], [3.715, 8.421, 24.573], [0.98, 4.817, 18.728], [7.717, 1.51, 20.326], [8.926, 6.666, 22.608], [3.441, 10.157, 20.493], [8.841, 10.073, 20.433], [1.274, 8.416, 24.62], [9.987, 8.35, 20.873], [2.423, 6.666, 24.198], [8.875, 3.197, 20.583], [6.209, 3.164, 22.8], [1.623, 6.224, 19.78], [1.615, 2.246, 17.496], [3.882, 3.092, 20.454], [0.96, 3.164, 22.8], [6.532, 4.912, 24.621], [0.945, 1.639, 19.481], [6.139, 7.721, 14.674], [0.277, 6.44, 16.208], [2.425, 3.164, 24.194], [4.887, 10.058, 19.046], [2.322, 8.613, 20.688], [0.952, 6.666, 22.807], [4.997, 4.987, 17.449], [0.95, 10.167, 22.807], [8.777, 6.708, 20.489], [2.421, 10.167, 24.197], [8.967, 8.416, 24.563], [7.665, 4.765, 20.334], [6.156, 8.444, 19.204], [3.716, 1.416, 24.569], [3.682, 3.162, 22.612], [6.666, 4.751, 18.568], [6.201, 6.667, 22.809], [1.28, 4.913, 24.62], [10.337, 8.416, 23.093], [5.092, 4.913, 23.096], [4.946, 1.329, 20.966], [4.399, 5.007, 20.893], [10.065, 0.181, 18.852], [8.923, 10.166, 22.606], [10.067, 5.0, 20.962], [4.196, 9.115, 15.2], [6.527, 8.415, 24.623], [4.889, 8.298, 20.89], [7.495, 10.003, 18.782], [1.274, 1.419, 24.622], [10.135, 1.423, 21.035], [9.435, 10.284, 16.991], [10.108, 3.19, 19.004], [3.72, 4.915, 24.565], [8.966, 1.411, 24.566], [10.039, 7.925, 14.337], [2.089, -0.057, 13.564], [2.323, 0.172, 18.525], [8.312, 6.722, 16.078], [4.093, 6.997, 18.604], [7.674, 3.708, 17.163], [8.112, 9.412, 15.763], [5.82, 8.424, 17.066], [3.898, 6.028, 17.415], [7.414, 2.374, 16.428], [2.287, 9.837, 15.135], [5.133, 8.09, 15.791], [9.659, 8.275, 17.598], [8.027, 8.265, 14.343], [8.73, 1.629, 16.235], [2.405, 1.364, 20.82], [0.648, 6.997, 14.768], [9.443, 6.883, 17.05], [6.45, 1.512, 17.2], [2.526, 5.399, 17.349], [3.214, 0.802, 16.197], [8.025, 9.755, 13.155], [7.129, 6.69, 18.897], [1.929, 7.778, 14.863], [6.633, 2.693, 15.12], [3.983, 2.006, 18.344], [2.842, 1.321, 17.58], [4.172, 6.821, 16.064]]}, "notes_on_the_results": {"note": "This is one small cell. Its step scatters from cell to cell by 0.6 to 1.2 V, depending on the layer, so only the mean of many is a prediction. A state's shares are as the DFT code divides it among the atoms, and another division would give other shares. In 30 of the 114 cells in the mean, cutting 3 bonds or fewer would part the two films. The other 84 have a mean shift of −0.62 ± 0.10 V."}, "run_times": ["melt and quench of 2 cells with the learned potential PET-MAD, 64 runs (172 atoms): 2,128 to 6,033 s each on 4 vCPUs (AMD EPYC, Intel Xeon).", "r²SCAN relaxation, 127 runs (172 atoms): 105 to 955 s each on 16 vCPUs (AMD EPYC, Intel Xeon).", "HSE06 single point, 3 runs (172 atoms): 422 to 523 s each on 16 vCPUs (AMD EPYC, Intel Xeon)."]}